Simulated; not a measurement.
{"formula": "Ta2NbSe4", "space_group": "C2/m", "property": "magnetic ground state among collinear orders", "method": {"name": "r²SCAN", "program": "dft", "known_error": "On metals with no moment on V to Ni or in an f shell in our tests, it told rightly whether a magnet has a net moment or is an antiferromagnet in 4 of 7, gave moments to 7 of 18 that have no magnetic order, and made weak magnets' moments several times too large. Its competing phases and elements may have used any of our builds. Put on one zero, their energies agreed within 0.13 meV per atom in nine of ten, but about one magnetic run in fifty ended in another state."}, "notes": ["The moments are spins alone, and a site's is that within a sphere whose radius is about 0.4 of its atom's shortest bond.", "The values with spin–orbit coupling rest on a further run, with no atom moved and the spins started along c. All the others leave it out.", "r²SCAN can give a metal moments that are too large, or that the real one lacks, and can choose the wrong order."], "caution": "Some of these results are doubtful; see the notes after them.", "structure": {"cell": {"a": 14.178, "b": 3.47, "c": 6.333, "beta": 114.58}, "sites": [["Ta", "4i", 0.2555, 0, 0.3246], ["Nb", "2a", 0, 0, 0], ["Se", "4i", 0.1048, 0, 0.4537], ["Se", "4i", 0.3583, 0, 0.0209]], "relaxed_in": "r²SCAN", "starting_structure": "a calculated one from the Alexandria database"}, "values": {"magnetic_order": "antiferromagnetic", "kind_of_order_is_decided_in_this_method": true, "net_moment_μB_per_formula_unit": 0.0, "site_moments_μB": {"Nb": [1.11, -1.11]}, "with_spin_orbit": {"sizes_of_spin_moments_μB": {"Nb": 1.11}}, "without_it_on_the_same_k_points": {"sizes_of_spin_moments_μB": {"Nb": 1.11}}, "list_of_orders": [{"order": "the ground state's order (spins opposed in all of the Nb–Nb pairs at 3.50 Å and none at 6.36 Å)", "energy_meV_per_magnetic_atom": -91}, {"order": "spins opposed in all of the Nb–Nb pairs at 3.50 Å and half at 6.36 Å", "energy_meV_per_magnetic_atom": -79}, {"order": "spins opposed in all of the Nb–Nb pairs at 3.50 Å and all at 6.36 Å", "energy_meV_per_magnetic_atom": -78}, {"order": "spins opposed in half of the Nb–Nb pairs at 3.50 Å and none at 6.36 Å", "energy_meV_per_magnetic_atom": -51}, {"order": "parallel spins", "energy_meV_per_magnetic_atom": 0}]}, "ground_state": {"method": "r²SCAN", "program": "dft", "energy_above_hull_meV_per_atom": 44}, "notes_on_the_results": {"notes": ["By their coarse meshes of k-points, the list's energies can be several meV off.", "Spins are opposed in all of the Nb–Nb pairs at 3.47 Å. The spins form alternating (110) layers, 3.4 Å apart.", "This is the lowest state found from ten collinear starts. The list's distances and energies, per Nb, are from rougher runs with fewer k-points, on the structure relaxed from parallel spins. With the two compared states relaxed and with the full k-points, this state lies 99 meV per Nb below parallel spins. The list leaves out further states, from −51 up."]}}